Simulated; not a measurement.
{"series": "Si2H6* → SiH3SiH2* + H* on MnP-type RhSi(011)", "what_changes": "the layer that covers the face", "about": "These values are gathered from the members' own records, and the series may have further members that aren't given here. A pair of members is compared in the methods that have both. The methods disagree on it if two put it in opposite orders, each by more than any stated margin, and it's otherwise too close to tell if one is within that margin. Signs are counted likewise. A percentage is null where the mean size is within the margin. Agreement between methods doesn't show that they're right.", "quantities": [{"quantity": "the top above the free molecule, in eV", "methods_and_checks": ["Plane-wave PAW DFT. rev-vdW-DF2 made the structures and vibrations, from starts that learned potentials proposed, and r²SCAN+rVV10, optB88-vdW and RPBE are single points on those structures. optB88-vdW is close kin to rev-vdW-DF2, so their agreement shows little. RPBE has no dispersion, so it binds large fragments too weakly, to the slab and to each other. A star marks what is adsorbed. Energies are electronic, with no zero-point energy unless they say so. PET-MAD ran with D3 dispersion. A covered cell keeps its whole layer, and no barrier to getting through that is counted. Against 15 barriers of small molecules on Ru, Rh, Ir and NiAl, derived from measurements (three are those of functionals that match molecular beams, one of them RPBE), the mean absolute error was 0.41 eV (46% of the mean size) in rev-vdW-DF2, 0.50 (55%) in r²SCAN+rVV10, 0.35 (39%) in optB88-vdW and 0.16 (18%) in RPBE. On average rev-vdW-DF2 put the 7 from the gas 0.56 eV (77%) too low, the 5 splittings on the surface 0.29 eV (31%) too low and the 3 recombinations 0.28 eV (22%) too high. In rev-vdW-DF2, 29 differences between them of over 0.2 eV (0.87 on average) were 58% off, and 86% had the right sign. So rev-vdW-DF2 missed our pass mark (0.2 eV and 25%, with differences under 50% off and 85% right in sign). RPBE met it. Trends between faces are barely tested. No measured case had a halogen, a precursor or a large ligand, or was on Mo or a silicide. That check is of clean faces. Among spectators only two values were checked, water's binding among O on Ru and CO's barrier to burning among O on Rh (with 0.44 of a layer, against the measured 0.5), and the mean absolute error was 0.18 eV (20% of the mean size) in rev-vdW-DF2, 0.33 (37%) in r²SCAN+rVV10, 0.18 (21%) in optB88-vdW and 0.27 (30%) in RPBE. These are too few for a pass."], "members": [{"member": "none", "rev-vdW-DF2": -0.94, "r²SCAN+rVV10": -1.07, "optB88-vdW": -0.76, "RPBE": 0.11}, {"member": "CH2CHCH2*, 7 in the cell, or 4.4 a nm²", "note": "The saddle's mode hardly changes the reacting Si–H distance, so it's mainly another motion, such as a turn, a slide or an approach to the slab. Its own record lists doubts. ", "rev-vdW-DF2": 0.75, "r²SCAN+rVV10": 0.66, "optB88-vdW": 0.62, "RPBE": 2.39}, {"member": "PF3*, 7 in the cell, or 4.4 a nm²", "note": "Its own record lists doubts.", "rev-vdW-DF2": -0.21, "r²SCAN+rVV10": -0.39, "optB88-vdW": -0.21, "RPBE": 1.02}, {"member": "Cl*, 14 in the cell, or 8.8 a nm²", "note": "Its own record lists doubts.", "rev-vdW-DF2": 0.07, "r²SCAN+rVV10": -0.02, "optB88-vdW": 0.23, "RPBE": 1.58}, {"member": "F*, 16 in the cell, or 10.1 a nm²", "note": "Its own record lists doubts. ", "r²SCAN+rVV10": -0.9, "optB88-vdW": -0.75, "RPBE": 0.5}, {"member": "Si*, 20 in the cell, or 12.6 a nm²", "note": "Its own record lists doubts.", "rev-vdW-DF2": -0.1, "r²SCAN+rVV10": -0.15, "optB88-vdW": -0.12, "RPBE": 0.61}]}]}